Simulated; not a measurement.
{"formula": "C2H2AgN3", "space_group": "P-1", "property": "refractive index and optical absorption", "method": {"name": "r²SCAN+rVV10 by independent particles, moved to HSE06's gap, without excitons, local fields, phonons or spin–orbit coupling", "program": "dft", "known_error": "In our tests on 54 crystals with direct gaps over 1.2 eV, it missed the refractive index measured below the gap by 3% on average, while Abbe numbers were about a quarter too high, and absorption near the edge was often only half the measured."}, "notes": ["Local fields, which are strong in a molecule or a molecular ion, would lower the index most along its bonds, and can halve the birefringence.", "The remaining notes are on the crystal's structure and ground state.", "The gap in r²SCAN+rVV10 is typically 20 to 30% too narrow, by our tests."], "caution": "The crystal's structure or ground state is in some doubt; see the notes after the results.", "structure": {"cell": {"a": 7.708, "b": 8.64, "c": 11.425, "alpha": 80, "beta": 78.46, "gamma": 86.79}, "sites": [["Ag", "2i", 0.0853, 0.1594, 0.461], ["Ag", "2i", 0.1913, 0.6112, 0.7522], ["Ag", "2i", 0.3615, 0.925, 0.9597], ["Ag", "2i", 0.407, 0.3163, 0.2646], ["C", "2i", 0.046, 0.1317, 0.0972], ["C", "2i", 0.179, 0.6044, 0.3774], ["C", "2i", 0.1985, 0.011, 0.2189], ["C", "2i", 0.259, 0.1004, 0.7046], ["C", "2i", 0.2643, 0.457, 0.0136], ["C", "2i", 0.3029, 0.4621, 0.5069], ["C", "2i", 0.3466, 0.9319, 0.5922], ["C", "2i", 0.4153, 0.3339, 0.8831], ["N", "2i", 0.0007, 0.1944, 0.1971], ["N", "2i", 0.1003, 0.116, 0.2761], ["N", "2i", 0.1314, 0.665, 0.4783], ["N", "2i", 0.1689, 0.0152, 0.1063], ["N", "2i", 0.2126, 0.5719, 0.5627], ["N", "2i", 0.2473, 0.0644, 0.5965], ["N", "2i", 0.2875, 0.4773, 0.3902], ["N", "2i", 0.2872, 0.446, 0.8952], ["N", "2i", 0.361, 0.999, 0.763], ["N", "2i", 0.3691, 0.359, 0.0713], ["N", "2i", 0.4181, 0.8893, 0.6894], ["N", "2i", 0.4673, 0.2788, 0.9863], ["H", "2i", -0.0098, 0.1698, 0.0171], ["H", "2i", 0.1346, 0.652, 0.2943], ["H", "2i", 0.193, 0.2005, 0.7408], ["H", "2i", 0.1699, 0.5364, 0.0572], ["H", "2i", 0.2932, 0.933, 0.2588], ["H", "2i", 0.3665, 0.8668, 0.5179], ["H", "2i", 0.3813, 0.3709, 0.5504], ["H", "2i", 0.4706, 0.2936, 0.7989]], "relaxed_in": "r²SCAN+rVV10", "starting_structure": "a measured one from the Crystallography Open Database"}, "values": {"refractive_index_at_long_wavelengths": 1.8, "electronic_permittivity": 3.23, "refractive_index_at_589_nm": 1.83, "refractive_index_at_589_nm_by_polarisation": {"at 42° from a": 1.64, "at 45° from c": 1.91, "another way at 45° from c": 1.92}, "birefringence_at_long_wavelengths": 0.262, "birefringence_at_589_nm": 0.276, "abbe_number": 36, "onset_of_direct_absorption_at_1_per_μm_eV": 5.22, "onset_above_band_gap_eV": 0.25, "onset_of_direct_absorption_at_10_per_μm_eV": 5.86, "direct_absorption_at_589_nm_per_μm": 0, "efficiency_of_an_ideal_solar_cell_0.5_μm_thick_by_direct_absorption_percent": 0.0}, "ground_state": {"method": "r²SCAN+rVV10", "program": "dft", "energy_above_hull_meV_per_atom": 272, "magnetic_order": "none"}, "notes_on_the_results": {"notes": ["Every transition is moved up by 1.31 eV, which makes the least direct gap 5.01 eV, as in HSE06. The band gap in HSE06 is 4.96 eV, and without phonons nothing is absorbed between the two.", "The transition across r²SCAN+rVV10's least direct gap, at Γ, is forbidden or nearly so: its Kane energy 2|p|²/m is under 0.01 eV. The first transition at that point whose mean Kane energy is 1 eV or more lies 1.35 eV higher.", "Some polarisation reaches 1 per μm at 5.20 eV, and at 5.33 eV all of them do, a spread of 0.14 eV. The first polarisation lies at 47° from a and the last at 22° from c, 85° apart.", "Up to 12 eV, the mean ε₂, smoothed by 0.1 eV, has a peak of 4.7 at 7.4 eV.", "The onsets share the error of HSE06's gap. In our tests on crystals other than halides to which it gave 4 to 6 eV, HSE06 missed 14 measured band gaps by 0.4 eV on average, nearly always too narrow, and 28 edges of absorption by as much, either way.", "The remaining notes are on the crystal's structure and ground state.", "Its volume ends 6% smaller than in the measured structure from which it began.", "The crystal's strongest bonds, judged by their lengths, formed layers before its relaxation, and now form a three-dimensional network."]}, "run_times": {"this_property": ["HSE06 single point with band energies (64 atoms, 12 k-points, bands at 8 k-points): 48 s on 32 vCPUs (AMD EPYC).", "r²SCAN+rVV10 single point with independent-particle optics (64 atoms, 30 k-points, 344 bands, k·p interpolation between the k-points): 94 s on 16 vCPUs (AMD EPYC).", "r²SCAN+rVV10 single point with independent-particle optics (64 atoms, 30 k-points, 1 k-point for the optics, 102 empty bands): 52 s on 16 vCPUs (AMD EPYC).", "Together these used 65 vCPU-minutes."]}}